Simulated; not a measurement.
{"formula": "C10H6O2N2F6", "space_group": "P-1", "property": "orbital make-up of the electronic states", "method": {"name": "r²SCAN+rVV10, with Löwdin's projections of the states", "program": "our DFT code", "known_error": "In our tests on 61 crystals, our DFT code and VASP agreed within 0.05 eV on a centre and 1 point on a share nine times in ten, but another choice of orbitals often changes a share by 10 to 60% of itself, and typically moves a centre by 0.1 eV, or by 0.3 for an early metal's d and 0.7 for a metal's p."}, "notes": ["Our DFT code projects the states on free atoms' orbitals, made orthogonal by Löwdin's method, and our own script averages over energy, so counts and shares are approximate.", "A shell's centre is the mean energy of the middle 80% of its filled states, over all its element's atoms, and its marks are the means around their 10% and 90% points. Its count includes its share of the bonds, so a formally empty shell has one too.", "Energies are from the valence-band top, and states are counted down to −12 eV. A shell may have gaps between its marks, so its centre is a mean and needn't be a level. Weight in a distant band can pull a mark far out, and the centre too.", "The shares of the highest filled and the lowest empty state are means over any states that are degenerate with them. Those within 0.3 eV can differ, since a flatter band nearby can outweigh that state.", "The rest of the states lies in shells that aren't named, such as most elements' outer s, or in no orbital, as between the atoms.", "The remaining notes are on the crystal's structure and ground state.", "In a crystal of molecules, the gap in r²SCAN+rVV10 was typically 35 to 45% narrower than by G₀W₀ in our tests."], "caution": "Some of these results are doubtful; see the notes after them.", "values": {"filled_shells": {"C 2p": {"electrons_per_atom": 2.3, "centre_eV": -5.72, "lower_mark_eV": -10.3, "upper_mark_eV": -1.1}, "H 1s": {"electrons_per_atom": 0.6, "centre_eV": -6.61, "lower_mark_eV": -10.4, "upper_mark_eV": -3.3}, "O 2p": {"electrons_per_atom": 4.6, "centre_eV": -3.71, "lower_mark_eV": -7.1, "upper_mark_eV": -1.3}, "N 2p": {"electrons_per_atom": 3.7, "centre_eV": -6.39, "lower_mark_eV": -10.8, "upper_mark_eV": -1.4}, "F 2p": {"electrons_per_atom": 5.1, "centre_eV": -6.41, "lower_mark_eV": -10.0, "upper_mark_eV": -4.6}}, "shares_within_0.3_eV_of_the_valence_band_top_percent": {"C 2p": 62, "N 2p": 21, "O 2p": 15, "F 2p": 1, "the rest": 1}, "shares_within_0.3_eV_of_the_conduction_band_bottom_percent": {"C 2p": 71, "O 2p": 18, "F 2p": 3, "N 2p": 3, "the rest": 5}, "shares_of_the_highest_filled_state_percent": {"C 2p": 65, "N 2p": 20, "O 2p": 13, "the rest": 1}, "shares_of_the_lowest_empty_state_percent": {"C 2p": 70, "O 2p": 18, "F 2p": 4, "N 2p": 3, "the rest": 5}}, "structure": {"cell": {"a": 5.079, "b": 5.027, "c": 9.766, "alpha": 93.91, "beta": 91.66, "gamma": 90.99}, "sites": [["C", "2i", 0.0192, 0.2027, 0.1047], ["C", "2i", 0.1894, 0.982, 0.9005], ["C", "2i", 0.1875, 0.7522, 0.3802], ["C", "2i", 0.2091, 0.1838, 1.0043], ["C", "2i", 0.2401, 0.5403, 0.2627], ["H", "2i", 0.1535, 0.5408, 0.7512], ["H", "2i", 0.3362, 0.9691, 0.8223], ["H", "2i", 0.37, 0.3265, 1.0056], ["O", "2i", 0.4681, 0.508, 0.229], ["N", "2i", 0.0249, 0.4072, 0.2112], ["F", "2i", 0.0673, 0.184, 0.612], ["F", "2i", 0.264, 0.6618, 0.501], ["F", "2i", 0.3272, 0.9748, 0.3632]], "relaxed_in": "r²SCAN+rVV10", "starting_structure": "a measured one from the Crystallography Open Database"}, "ground_state": {"method": "r²SCAN+rVV10", "program": "our DFT code", "energy_above_hull_meV_per_atom": 213, "magnetic_order": "none"}, "notes_on_the_results": {"notes": ["What a shell has below the lowest energy that is counted, as in the 2s bands of N, O and F, is left out, so its count can be short. That limit may run through a band here, so the marks and centres of C 2p, H 1s and N 2p may depend on it.", "The remaining notes are on the crystal's structure and ground state.", "Its volume ends 10% smaller and its cell's b ends 7% shorter than in the measured structure from which it began. The calculation leaves out thermal and zero-point expansion."]}, "run_times": {"this_property": ["Our DFT code, r²SCAN+rVV10 single point with density of states (26 atoms, 75 k-points, 726-point k-mesh for the density of states): 40 s on 16 vCPUs (AMD EPYC)."]}}